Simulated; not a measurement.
{"material": "CuAu(101) on Al₂O₃(0001) (corundum structure)", "family": "metal films on oxides and halides", "design": {"metal": "CuAu(101)", "substrate": "Al2O3(0001)"}, "interface": "CuAu(101) on Al₂O₃(0001) (corundum structure)", "metal_structure": "L1₀", "model": "A clean film on a clean face, at 0 K. It is strained to a common cell with at least six of its atoms to a layer, and never to a smaller one or a multiple of that, even where the two lattices match, so it usually meets the face at many different sites. The work of adhesion is the work to part them, or twice the metal's surface energy if that is less. The contact angle follows from it by the Young–Dupré equation.", "method": "r²SCAN+rVV10 with PAW at 450 eV, in the DFT code. The learned potential PET-MAD searched for the face's reconstruction and the film's placing, and DFT relaxed the lowest that it found, with the ceramic's lower half held and the film's outer layers rigid. There is no dipole correction. Each material's crystal and surface energy, and an insulator's band edges, were calculated once beforehand, and aren't among this design's timed runs.", "check_against_measurements": {"summary": "The work of adhesion was compared with published wetting, mostly read at second hand (Harding 1970, Ogino 1973, Li 1992, Gladkikh 2015, and others). Nearly all is of liquid drops, whose works were divided by 0.78, the median ratio of the liquids' measured tensions to the calculated surface energies. On 46 pairs, changes were 0.73 J/m² off, against 0.84 for predicting none, but changes of substrate alone were no better than predicting none, and Fe, Co and Ni on silica came out about 1 J/m² too low. So the least change is supported only for a change of metal. A single contact angle, fitted to all pairs, does better, at 0.60. Pairs that reacted in the laboratory were left out, though some are allowed here, such as Ti on MgO. The angle was not scored, and the height and the barrier are unchecked. Three pairs that were found later, on Y₂O₃ and BaTiO₃, were missed by 0.4 to 0.6 J/m², and leave those figures nearly as they are. Only 16 of the listed crystals were compared, so the rest are unchecked, as are films of Sb, Bi and compounds.", "properties": {"work of adhesion": {"bar": "missed, with an error in a change of 0.73 J/m² where at most 0.45 was allowed, and 73% of signs right where 80% were needed", "least_change_taken_as_resolved": "0.8 J/m²"}}, "failed": {"a work of adhesion's change between two substrates": "an error in a change of 0.68 J/m², against a bar of 0.45 and 0.60 for predicting no change"}}, "warnings": ["The film is perfectly ordered, and none of its elements is let gather at a face. Its contact angle is only formal."], "work_of_adhesion_J_per_m2": 1.18, "work_to_part_J_per_m2": 1.18, "work_to_part_before_sides_relax_J_per_m2": 1.57, "work_to_part_by_PET_MAD_J_per_m2": 0.78, "given_back_as_sides_relax_J_per_m2": {"film": 0.11, "ceramic": 0.28}, "contact_angle_degrees": 99, "metal_surface_energy_J_per_m2": 1.41, "ceramic_surface_energy_mean_of_both_faces_J_per_m2": 2.13, "first_layer_above_highest_ceramic_atom_angstrom": 2.08, "first_layer_to_nearest_ceramic_atom": {"Au–Al": {"least_angstrom": 2.69, "mean_angstrom": 2.71, "film_atoms": 3, "film_atoms_near_the_least": 3, "near_means_within_angstrom": 0.35}, "Au–O": {"least_angstrom": 2.72, "mean_angstrom": 2.73, "film_atoms": 3, "film_atoms_near_the_least": 3, "near_means_within_angstrom": 0.35}, "Cu–Al": {"least_angstrom": 2.58, "mean_angstrom": 2.58, "film_atoms": 3, "film_atoms_near_the_least": 3, "near_means_within_angstrom": 0.35}, "Cu–O": {"least_angstrom": 2.29, "mean_angstrom": 2.33, "film_atoms": 3, "film_atoms_near_the_least": 3, "near_means_within_angstrom": 0.35}}, "in_the_top_angstrom_of_a_cell_of_the_bare_face": "1 Al and 3 O", "area_angstrom2": 39.1, "film_principal_strains": [0.0476, -0.0357], "angle_as_laid_between_film_shortest_in_plane_bond_and_face_shortest_repeat_degrees": 30.0, "k_mesh": [5, 3, 1], "electron_barrier_with_HSE06_edges_eV": 5.01, "ceramic_HSE06_gap_on_its_mesh_eV": 8.16, "barrier_range_over_the_middle_atoms_eV": 0.28, "barrier_definition": "The bulk's HSE06 conduction edge, lined up on the electrostatic potential at the slab's middle atoms, less the slab's r²SCAN+rVV10 Fermi level. The range is the span of those atoms' line-ups. That span is between single sites of a thin, relaxed slab, and isn't the mean's error. In 173 test designs the innermost atoms alone moved the mean by at most about 0.25 eV.", "bulk_HSE06_and_r2SCAN_edges_seconds_on_16_CPUs": 27, "crystals": ["CuAu is indexed in P4/mmm, with a = 2.845 Å, c = 3.533 Å, as DFT relaxed it. It started from the Crystallography Open Database's entry 9004223, which PET-MAD relaxed first."], "structure_relaxed_by_PET_MAD": {"cell_angstrom": [[4.752, 0.0, 0.0], [0.0, 8.231, 0.0], [0.0, 0.0, 26.936]], "elements": ["Al", "Al", "O", "O", "O", "O", "O", "O", "Al", "Al", "Al", "Al", "O", "O", "O", "O", "O", "O", "Al", "Al", "Al", "Al", "O", "O", "O", "O", "O", "O", "Al", "Al", "Al", "Al", "O", "O", "O", "O", "O", "O", "Al", "Al", "Cu", "Cu", "Cu", "Au", "Au", "Au", "Cu", "Cu", "Cu", "Au", "Au", "Au", "Cu", "Cu", "Cu", "Au", "Au", "Au", "Cu", "Cu", "Cu", "Au", "Au", "Au"], "positions_angstrom": [[4.75, 2.741, 5.5], [2.374, 6.857, 5.5], [3.876, 1.307, 5.658], [1.5, 5.422, 5.658], [1.678, 2.702, 5.659], [4.054, 6.817, 5.659], [1.569, 0.101, 5.658], [3.945, 4.216, 5.658], [4.75, 8.229, 6.536], [2.374, 4.114, 6.536], [2.375, 1.37, 6.803], [4.751, 5.486, 6.803], [3.273, 8.226, 7.804], [0.897, 4.111, 7.804], [3.118, 2.836, 7.804], [0.742, 6.952, 7.804], [0.735, 1.281, 7.804], [3.111, 5.396, 7.804], [0.0, 2.744, 8.661], [2.376, 6.859, 8.661], [-0.005, -0.001, 9.145], [2.38, 4.115, 9.155], [1.472, 2.74, 10.004], [3.846, 6.85, 9.978], [4.036, 4.022, 9.989], [1.631, 8.137, 9.992], [4.021, 1.472, 9.986], [1.621, 5.583, 9.996], [2.381, 1.373, 10.964], [4.745, 5.487, 10.974], [4.762, 2.744, 11.261], [2.363, 6.856, 11.238], [0.858, 1.426, 12.198], [3.241, 5.531, 12.092], [3.082, 0.041, 12.083], [0.713, 4.145, 12.214], [3.17, 2.659, 12.097], [0.8, 6.768, 12.178], [4.719, 8.227, 12.588], [2.407, 4.115, 12.617], [5.455, 4.141, 14.598], [5.577, 6.872, 14.646], [5.593, 9.609, 14.611], [7.858, 5.5, 14.829], [7.952, 8.244, 14.817], [7.862, 10.986, 14.826], [7.595, 4.125, 17.04], [7.605, 6.877, 17.05], [7.607, 9.613, 17.05], [5.201, 5.498, 16.932], [5.24, 8.246, 16.932], [5.209, 10.987, 16.914], [4.634, 4.126, 19.22], [4.634, 6.87, 19.22], [4.634, 9.614, 19.22], [7.01, 5.498, 19.22], [7.01, 8.242, 19.22], [7.01, 10.986, 19.22], [6.503, 4.126, 21.436], [6.503, 6.87, 21.436], [6.503, 9.614, 21.436], [4.127, 5.498, 21.436], [4.127, 8.242, 21.436], [4.127, 10.986, 21.436]]}, "structure_relaxed_by_DFT": {"cell_angstrom": [[4.752, 0.0, 0.0], [0.0, 8.231, 0.0], [0.0, 0.0, 26.936]], "elements": ["Al", "Al", "O", "O", "O", "O", "O", "O", "Al", "Al", "Al", "Al", "O", "O", "O", "O", "O", "O", "Al", "Al", "Al", "Al", "O", "O", "O", "O", "O", "O", "Al", "Al", "Al", "Al", "O", "O", "O", "O", "O", "O", "Al", "Al", "Cu", "Cu", "Cu", "Au", "Au", "Au", "Cu", "Cu", "Cu", "Au", "Au", "Au", "Cu", "Cu", "Cu", "Au", "Au", "Au", "Cu", "Cu", "Cu", "Au", "Au", "Au"], "positions_angstrom": [[4.75, 2.741, 5.5], [2.374, 6.857, 5.5], [3.876, 1.307, 5.658], [1.5, 5.422, 5.658], [1.678, 2.702, 5.659], [4.054, 6.817, 5.659], [1.569, 0.101, 5.658], [3.945, 4.216, 5.658], [4.75, 8.229, 6.536], [2.374, 4.114, 6.536], [2.375, 1.37, 6.803], [4.751, 5.486, 6.803], [3.273, 8.226, 7.804], [0.897, 4.111, 7.804], [3.118, 2.836, 7.804], [0.742, 6.952, 7.804], [0.735, 1.281, 7.804], [3.111, 5.396, 7.804], [0.0, 2.744, 8.661], [2.376, 6.859, 8.661], [-0.009, -0.001, 9.12], [2.377, 4.115, 9.132], [1.467, 2.742, 10.004], [3.842, 6.854, 9.977], [4.029, 4.021, 9.986], [1.618, 8.136, 9.993], [4.02, 1.468, 9.985], [1.616, 5.581, 9.996], [2.374, 1.373, 10.952], [4.735, 5.486, 10.961], [4.752, 2.744, 11.249], [2.352, 6.853, 11.229], [0.847, 1.431, 12.196], [3.235, 5.531, 12.073], [3.06, 0.041, 12.068], [0.703, 4.144, 12.206], [3.162, 2.655, 12.076], [0.791, 6.763, 12.18], [4.698, 8.228, 12.539], [2.404, 4.113, 12.58], [5.408, 4.136, 14.495], [5.547, 6.842, 14.542], [5.567, 9.627, 14.521], [7.834, 5.495, 14.801], [7.903, 8.238, 14.786], [7.842, 10.982, 14.801], [7.706, 4.122, 17.004], [7.695, 6.877, 17.0], [7.698, 9.605, 17.002], [5.282, 5.494, 16.823], [5.312, 8.243, 16.807], [5.288, 10.986, 16.808], [4.622, 4.126, 19.105], [4.622, 6.87, 19.105], [4.622, 9.614, 19.105], [6.998, 5.498, 19.105], [6.998, 8.242, 19.105], [6.998, 10.985, 19.105], [6.492, 4.126, 21.321], [6.492, 6.87, 21.321], [6.492, 9.614, 21.321], [4.116, 5.498, 21.321], [4.116, 8.242, 21.321], [4.116, 10.985, 21.321]]}, "notes_on_the_results": {"warnings": ["The ceramic's top, from which the height is taken, is at its highest Al, and 0.30 Å above the bare face's. Of the atoms in its outer 1 Å, 2 of 2 Al have risen by 0.26 to 0.30 Å. The rest have kept their heights within 0.1 Å."]}, "run_times": ["search of a film's placings with PET-MAD (64 atoms): 44 s on 16 vCPUs (AMD EPYC).", "r²SCAN+rVV10 relaxation of a slab, 5 runs (24 to 64 atoms): 50 to 134 s each on 16 vCPUs (AMD EPYC).", "r²SCAN+rVV10 levels of a slab (64 atoms): 42 s on 16 vCPUs (AMD EPYC)."]}